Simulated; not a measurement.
{"formula": "In4Sb3As", "space_group": "P-43m", "property": "vacancy", "of": {"defect": "In vacancy", "charge": 0}, "method": {"name": "r²SCAN+rVV10 supercell, relaxed in a fixed cell", "program": "dft", "known_error": "In 25 pure metals the vacancy's energy was 0.3 eV from the measured one on average and up to 1.1 eV off; no alloy or metallic compound was checked, and of magnetic compounds only two oxides, whose O vacancies were 0.3 and 0.9 eV too high."}, "notes": ["The values leave out spin–orbit coupling."], "caution": "The crystal's structure or ground state is in some doubt; see the notes after the results.", "structure": {"cell": {"a": 6.413}, "sites": [["In", "4e", 0.2413, 0.2413, 0.2413], ["Sb", "3c", 0, 0.5, 0.5], ["As", "1a", 0, 0, 0]], "relaxed_in": "r²SCAN+rVV10", "starting_structure": "an ordered model of a disordered alloy, made by putting other elements into a structure from the Materials Project or the Crystallography Open Database and relaxing it with the learned potential PET-OMat"}, "values": {"formation_energy_with_its_atom_put_in_its_element_eV": null, "element_as": null, "change_of_net_moment_muB": null}, "ground_state": {"method": "r²SCAN+rVV10", "program": "dft", "energy_above_hull_meV_per_atom": 15, "magnetic_order": "none"}, "notes_on_the_results": {"notes": ["Its energy isn't settled. The electrons or holes that it frees crowd the bands of so small a supercell, which can make its energy far too high. In a supercell of 48 atoms that repeats every 11.1 Å, the calculation gave 2.77 eV for the vacancy, against fcc In (space group Fm-3m). A lone vacancy's energy in this crystal may be very different, so nothing here counts as a value. A learned potential (PET-OMat) gave DFT its first guess.", "The remaining notes are on the crystal's structure and ground state.", "The ground state's bands, in r²SCAN+rVV10, touch or overlap only slightly, and that functional can close a real gap."]}, "run_times": {"this_property": ["The learned potential PET-OMat, relaxations of a supercell with a vacancy (47 atoms, 1 defect position): 27 s on 16 vCPUs (AMD EPYC).", "r²SCAN+rVV10 relaxation in a fixed cell, 3 runs (15 k-points): from 71 s (48 atoms, 5 steps) to 95 s (47 atoms, 6 steps) on 16 vCPUs (AMD EPYC), summing to 4.2 min.", "r²SCAN+rVV10 single point, 3 runs: from 31 s (8 atoms, 576 k-points) to 6.1 min (47 atoms, 96 k-points) on 16 vCPUs (AMD EPYC), summing to 7.4 min.", "r²SCAN+rVV10 single point (8 atoms, 90 k-points): 17 s on 4 vCPUs (AMD EPYC).", "Together these used 3.2 vCPU-hours.", "Its runs, timed or not, include those on the perfect crystal, but not any shared ones behind its element's energy."]}}